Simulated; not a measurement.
{"formula": "FePS3", "space_group": "C2/m", "property": "relaxed structure and ground state", "method": {"name": "r²SCANh", "program": "dft", "in_general": "The crystal is relaxed with density functional theory in a plane-wave PAW code, using r²SCANh, a hybrid of r²SCAN with a tenth of exact exchange, with spin. DFT starts from a learned potential's guess (PET-MAD or PET-OMat) where that lies near the starting structure, and from the starting structure too where the guess goes far. A few collinear magnetic orders are tried wherever a moment survives, and the relaxation keeps the starting symmetry unless such an order lowers it. All this is at 0 K, for perfectly ordered crystals, without zero-point energy, spin–orbit coupling, a Hubbard U or long-range dispersion forces. Here r²SCAN relaxes each crystal first and searches its magnetic orders. r²SCANh then relaxes it again on a coarser k-mesh, and its energy is corrected to the usual mesh by the change that r²SCAN shows between the two. That leaves an error of about 2 meV per atom in an insulator, and up to 20 in a metal. Where both functionals give a crystal no moments and a gap of over 0.15 eV, and r²SCAN shows that the coarser mesh displaces its structure, that is corrected in the same way."}, "structure": {"cell": {"a": 5.95, "b": 10.33, "c": 7.002, "beta": 106.73}, "sites": [["Fe", "4g", 0, 0.1703, 0], ["P", "4i", 0.4473, 0, 0.8375], ["S", "4i", 0.2454, 0, 0.2337], ["S", "8j", 0.2432, 0.3351, 0.238]], "relaxed_in": "r²SCANh", "starting_structure": "a measured one from the Crystallography Open Database", "before_relaxation": {"space_group": "C2/m", "cell": {"a": 5.934, "b": 10.28, "c": 6.772, "beta": 107.2}, "sites": [["Fe", "4g", 0, 0.1672, 0], ["P", "4i", 0.4429, 0, 0.8292], ["S", "4i", 0.2508, 0, 0.2474], ["S", "8j", 0.2481, 0.3341, 0.2479]]}}, "values": {"volume_Å3_per_atom": 20.61, "density_g_per_cm3": 2.95, "formation_energy_eV_per_atom": -0.51, "band_gap_eV": 1.84, "least_direct_gap_eV": 1.9, "magnetic_order": "ferromagnetic", "net_spin_moment_μB_per_formula_unit": 4.0, "largest_atomic_spin_moment_μB": 3.54}, "measured": ["Measured at an unlisted temperature: a = 5.934 Å, b = 10.280 Å, c = 6.772 Å and β = 107.20° (Klingen et al., Zeitschrift für anorganische und allgemeine Chemie 401, 97, 1973; COD 1527654). The relaxed volume is 4.4% larger. In the measured cell, the relaxed fractional coordinates put every atom within 0.09 Å of its measured place."], "notes_on_the_results": {"notes": ["Relaxed FePS₃: space group C2/m, 10 atoms in the primitive cell, 20.61 Å³ per atom, 2.95 g/cm³", "Neighbours: Fe has 6 S (2 at 2.53, 2 at 2.56 and 2 at 2.57 Å) [FeS₆ octahedron, angles 85 to 96°]. P has 3 S at 2.03 Å and 1 P at 2.18 Å. S1 has 1 P at 2.03 Å and 2 Fe at 2.56 Å. S2 has 1 P at 2.03 Å and 2 Fe at 2.53 and 2.57 Å. The shortest Fe–Fe distance is 3.40 Å.", "The strongest bonds, judged by their lengths, form layers, and the shortest contact between those is S–S at 4.04 Å.", "DFT ends in this structure both from the starting structure and from a learned potential's guess. Those two relaxations were in r²SCAN, from whose result r²SCANh went on.", "Formation energy: −0.510 eV per atom, from ferromagnetic bcc Fe (space group Im-3m), black P (space group Cmce; measured enthalpies usually start from red P or else from white P, which lies higher) and orthorhombic S₈ (space group Fddd).", "Magnetism: ferromagnetic, with a net moment of 4.00 μB per formula unit (μ₀M = 0.452 T). The moments within atomic spheres, whose radii are about 0.4 of each atom's shortest bond and so grow with it, are Fe 3.54, S1 0.06, S2 0.06 μB. r²SCAN searched the magnetic orders from 13 collinear starts, and its best with opposed spins was then relaxed in r²SCANh too. In r²SCANh that lies 5.0 meV per Fe above parallel spins. r²SCAN favours opposed spins, so an order that wasn't run in r²SCANh may lie lower than either. So that difference isn't given as the energy between orders. In r²SCAN itself, the best order with opposed spins lies 33 meV per Fe below parallel spins. The parallel state has little or no gap there.", "This state shifts atoms by up to 0.05 Å, which is averaged out in the structure above. Before that averaging, Fe has 6 S at 2.51 to 2.62 Å.", "r²SCAN had relaxed the crystal to 20.39 Å³ per atom.", "Band gap (r²SCANh): 1.84 eV, from the top of the valence bands at a point near k = (0.33, 1, −0.33) in the majority spin to the bottom of the conduction bands at a point near k = (0.16, 1, −0.18) in the other. At their nearest, the two edges' k-points lie 0.20 Å⁻¹ apart. The least direct gap within one spin is 1.90 eV, at the zone-boundary point k = (0, 1, 0). On this structure r²SCAN's gap is 0.49 eV, from the zone-boundary point k = (0, 1, 0) to a point near k = (0.16, 1, −0.18), and its least direct gap within one spin is 0.50 eV. Here k is in the reciprocal axes of the conventional cell."]}, "run_times": {"this_calculation": ["r²SCAN single point, 5 runs (10 atoms): from 6 s (180 k-points, light settings) to 83 s (45 k-points, spin-polarised) on 4 vCPUs (AMD EPYC), summing to 3.1 min.", "r²SCAN single point, 18 runs (spin-polarised): from 9 s (10 atoms, 180 k-points, light settings) to 2.5 min (10 atoms, 480 k-points) on 16 vCPUs, summing to 9.3 min.", "r²SCAN relaxation, 7 runs (spin-polarised): from 54 s (10 atoms, 48 k-points, 6 steps) to 9.3 min (20 atoms, 60 k-points, 14 steps) on 16 vCPUs, summing to 21 min.", "r²SCANh single point, 5 runs (10 atoms, spin-polarised): from 76 s (36 k-points) to 5.5 min (45 k-points) on 16 vCPUs, summing to 18 min.", "PBEsol+U single point, 5 runs (10 atoms, 18 k-points, spin-polarised): 5 to 18 s each on 4 vCPUs (AMD EPYC), summing to 48 s.", "PBEsol+U search for the lowest filling of the orbitals, 2 runs (10 atoms, 18 k-points, spin-polarised, light settings): 11 to 34 s each on 4 vCPUs (AMD EPYC).", "r²SCANh single point, with its SCF unconverged (10 atoms, 45 k-points, spin-polarised): 43 s on 16 vCPUs (AMD EPYC).", "r²SCANh relaxation, 2 runs (10 atoms, 45 k-points, spin-polarised): 18 min (7 steps) and 19 min (6 steps) on 16 vCPUs (AMD EPYC).", "r²SCAN single point with band energies, 2 runs (10 atoms, 480 k-points, spin-polarised): 2.6 min (bands at 36 k-points) and 2.8 min (bands at 199 k-points) on 16 vCPUs (AMD EPYC).", "r²SCANh single point with band energies (10 atoms, 36 k-points, bands at 2 k-points, spin-polarised): 87 s on 16 vCPUs (AMD EPYC).", "Together these used 25 vCPU-hours."]}}